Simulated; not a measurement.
{"reaction": "[WOF₅]⁻ + HF ⇌ [WF₆(OH)]⁻", "what": "Exchange of hydroxide, oxide or water for HF, to give W(VI) with 6 × fluoride, at a net charge of −1", "ligand": {"name": "fluoride", "as_a_neutral_molecule": "HF", "SMILES_without_its_movable_protons,_and_with_its_donors_numbered": "[F-:1]"}, "about": "An equilibrium in water at 25 °C and infinite dilution, of the sort that decides what wet etches, cleans and polishes dissolve and keep in solution. A complex here has one central atom, and is given in its lowest form found, with whatever number of bound waters that has. Ions and ligands are crossed to fill series, so many of these species would really precipitate, polymerise or react further, or form too slowly to be seen, and none of that is considered.", "series": ["Exchange of hydroxide, oxide or water for HF, to give M(VI) with 6 × fluoride, at a net charge of −1", "Exchange of hydroxide, oxide or water for L, with a charge of 0, to give W(VI) with 6 × L, at a net charge of −1", "Exchange of hydroxide, oxide or water for HF, to give W(VI) with n × fluoride, at a net charge of −1", "Exchange of hydroxide, oxide or water for HF, to give W(VI) with 6 × fluoride, at a net charge of q"], "method": {"solvent": "There are two models of the water, both inside a continuum. The fuller one gives each solute 12 explicit outer waters, beyond any that are bound to its centre. The other has no outer waters. The continuum has no hydrogen bonds, and hydrates small or highly charged ions too weakly, so without outer waters a reaction that neutralises charge is often too favourable by many powers of ten.", "structures": "The learned potential OrbMol-v2, with a cheap continuum and corrections from DFT, searched the number of bound waters, the donors, the protons' places, the shape and the conformation. The lowest forms were then relaxed in B3LYP-D4 by PySCF, in C-PCM water with SMD's radii, with def2-SVP on H to F, def2-TZVP on heavier atoms (less the main groups' f functions), and diffuse functions on N, chalcogens and halogens. They were ranked by their free energy in ωB97M-V, the main method, less 8 kJ/mol for each bound water, which is our estimate of its gain from outer waters. The lowest was given outer waters, as were any close second and any likely form with one or two more bound waters, which may last only among outer ones. The lowest of those was then taken, by that method and the potential's vibrations, or by DFT's own where those were in doubt. It's used in every method. The model with no outer waters uses the form from which that cluster was begun, which needn't be its own lowest. Except under its clusters, a species is described below as it is with no outer waters.", "outer_waters": "The learned potential searched about 250 arrangements of the outer waters on that form, and B3LYP-D4 relaxed the whole of the likeliest cluster in which the solute keeps its protons and ligands. Its vibrations are from one-sided differences of DFT's forces, less the potential's estimate of their anharmonic error. A solute X has the chemical potential of X(H₂O)₁₂, less that of (H₂O)₁₂ at a twelfth of the liquid's concentration. One minimum so stands for the liquid's many arrangements. Bound waters may come off as it relaxes, which leaves more than 12 outer ones, and those further ones are subtracted at water's own chemical potential. The solute's conformation isn't searched again among the waters, so it may keep an inner hydrogen bond that they would really open. A free ligand, or an ion with only water's ligands, usually has the mean of two or three independent searches. Any CCSD(T) value with outer waters is ωB97M-V's, plus what CCSD(T) changes in the reaction without them, in which each proton is for this counted as H₃O⁺ less H₂O. There is none if a species has another form among the waters.", "free_energies": "All methods share the terms for nuclear motion: a rigid rotor with B3LYP-D4's unscaled harmonic vibrations, from differences of its forces, with Grimme's free-rotor entropy for modes under about 100 cm⁻¹. Small imaginary wavenumbers, which waters' nearly free turns often give, count as real. The terms include the spin's multiplicity and the symmetry number, which for a complex and its clusters is that of its donors on the nearest ideal polyhedron, halved if it's chiral and its ligand isn't. A linear complex has the whole molecule's, if that is larger. Other forms, conformers and orbital degeneracy aren't counted. Solutes are at 1 mol/L, and water is the pure liquid.", "stand_ins": "So it searched again, with a closed-shell element standing in for the centre, for the forms and outer waters of [WOF₅]⁻, and for the forms and outer waters of [WF₆(OH)]⁻. DFT relaxed both results with the real element, and the second was taken if it was clearly lower or a new form.", "energies": "Final energies are single points by PySCF, in the def2-TZVPD basis with density fitting, in SMD's continuum of water at 25 °C, with SMD18's radii for Br and I and at least 2 Å for each metal. Elements past Kr have def2's scalar-relativistic core potentials, and there is no other relativity, no spin–orbit coupling and no counterpoise correction. The second continuum is C-PCM, with 1.2 times the van der Waals radii (1.32 Å for H, and at least 2.4 Å for metals) and no surface tensions. The values in a vacuum are on the same structures. There most ions with two or more negative charges don't bind their last electrons, which only the basis holds in. CCSD(T) is a composite estimate of its basis limit in a vacuum, with ωB97M-V's solvation energy added: Hartree–Fock in quadruple zeta, MP2's correlation extrapolated from triple and quadruple zeta (both by PySCF), and Psi4's DLPNO-CCSD(T) less its local MP2 in triple zeta, with its normal cut-offs, but for a tight one on pairs and looser ones on triples. The bases are jun-cc-pV(n+d)Z for H, B to F and Al to Cl, cc-pwCVnZ for the d block, and aug-cc-pwCVnZ less its highest diffuse shell for the heavier p block, with core potentials from Cu on. The d block's outer cores and the heavier p block's d shells are correlated, and other cores are frozen. On 14 small reactions of ours, the local approximation was 0.014 eV (0.6% of their mean size) from canonical CCSD(T) on average, and at most 0.04 eV (3%), and bound every complex a little too weakly. The local approximation can err more for a metal's oxo ions than for other species. On seven such reactions it was within 0.04 eV of canonical CCSD(T) for four, and off by 1.0, 2.2 and 2.3 powers of ten for the rest, the last being for HMnO₄'s pKa with no outer waters, which it puts at −2.0 against the canonical −4.3 (about 50% off). ", "water": "With outer waters, a water molecule's chemical potential is the step from (H₂O)₁₂ to (H₂O)₁₃, by the means of about 16 searches of each. Without them, it's that of one molecule in the continuum, at 55.34 mol/L.", "properties": "Charges, spins and Wiberg's bond orders are of ωB97M-V's orbitals in SMD, in intrinsic atomic orbitals that are built on the free atoms' Hartree–Fock orbitals. The frontier levels are that calculation's too, where the lowest empty one is often a diffuse state, and the dipole is about the centre of mass.", "tests": "Of 464 species that were searched again with twice the starts, 13 came out over 14 kJ/mol lower with outer waters, which is 2.5 powers of ten in a constant, and 13 as much higher. The largest fall was 25 kJ/mol. Of 925 searches of outer waters on ions that had several, 1 ended over 25 kJ/mol above their middle one, or the lower of two. Such a stray is left out, but wouldn't be noticed in a complex with a ligand, which nearly always has only one. In 189 reactions with no outer waters, ωB97M-V/def2-QZVPPD was 2.9 kJ/mol from the main method on average (4.2% of their free energies' mean size). In 189 reactions with no outer waters, ωB97M-V by Psi4 was 0.9 kJ/mol from the main method on average (1.3% of their free energies' mean size).", "runs": "The runs below include those on rival forms, whose warnings needn't apply to the forms that are used."}, "no_value_with_outer_waters": "No cluster of [WF₆(OH)]⁻ lasted in DFT: in 5 attempts, a hydroxide or hydronium ion split off.", "results": [{"model": "with no outer waters", "equation": "[WOF₅]⁻ + HF ⇌ [WF₆(OH)]⁻", "known_error": "We found too few measured constants of this sort to check it. As a rough guide, this is the check of our binding constants. Against 553 binding constants that were measured, or follow from measured constants, ωB97M-V's values with no outer waters were 9.3 powers of ten off on average (185% of their mean size), with a mean error of +9.3.", "log₁₀ K of exchange": {"ωB97M-V": -11.9, "PBE0-D3(BJ)": -12.3, "r²SCAN-D4": -8.7, "LC-ωPBE-D3(BJ)": -13.0}, "in_another_continuum": {"ωB97M-V in C-PCM": -12.8}}], "free_energy's_parts_kJ_per_mol": {"ωB97M-V energy in a vacuum": 29.6, "ωB97M-V SMD solvation": -4.9, "B3LYP-D4 nuclear motion, with spin and symmetry": 42.9, "total with no outer waters": 67.7}, "species": [{"species": "[WOF₅]⁻", "spin": "singlet", "coordination_number": 6, "shape": "octahedral", "opposite_each_other": ["F and F", "F and F", "F and O"], "bonds_to_the_centre": [{"donor": "F", "B3LYP-D4_lengths_Å": [1.898, 1.898, 1.898, 1.899, 1.995], "ωB97M-V_bond_orders": [0.68, 0.68, 0.68, 0.68, 0.47]}, {"donor": "O", "B3LYP-D4_lengths_Å": [1.717], "ωB97M-V_bond_orders": [1.79]}], "ωB97M-V_charges_e": {"W": 2.35, "F, on average": -0.55, "O": -0.62}, "ωB97M-V_levels_eV": {"highest filled": -12.393, "lowest empty": -0.762}, "ωB97M-V_dipole_D": 1.68, "ωB97M-V_SMD_solvation_energy_kJ_per_mol": -200.2, "CCSD_T1_diagnostic": 0.0207, "B3LYP-D4_zero_point_energy_kJ_per_mol": 35.1, "symmetry_number": 4, "searched": {"relaxations by the learned potential": 704, "constitutions ranked by DFT": 15, "forms that DFT began to relax": 7}, "its_clusters_with_outer_waters": [{"hydrogen_bonds_given_to_the_outer_waters": 0, "hydrogen_bonds_taken_from_them": 4, "ωB97M-V_charge_on_them_e": -0.14, "B3LYP-D4_bonds_to_the_centre_Å": {"F": [1.888, 1.888, 1.9, 1.901, 2.046], "O": [1.707]}, "ωB97M-V_chemical_potential_less_that_with_no_outer_waters_kJ_per_mol": 14.2}]}, {"species": "HF", "spin": "singlet", "most_positive_proton": {"on": "F", "ωB97M-V_charge_e": 0.511, "B3LYP-D4_bond_length_Å": 0.936}, "ωB97M-V_most_negative_donor's_charge_e": -0.51, "ωB97M-V_levels_eV": {"highest filled": -14.327, "lowest empty": 2.126}, "ωB97M-V_dipole_D": 2.17, "ωB97M-V_SMD_solvation_energy_kJ_per_mol": -17.9, "CCSD_T1_diagnostic": 0.01, "B3LYP-D4_zero_point_energy_kJ_per_mol": 23.4, "symmetry_number": 1, "searched": {"relaxations by the learned potential": 88, "constitutions ranked by DFT": 1, "forms that DFT began to relax": 1}, "its_clusters_with_outer_waters": [{"hydrogen_bonds_given_to_the_outer_waters": 1, "hydrogen_bonds_taken_from_them": 2, "ωB97M-V_charge_on_them_e": 0.17, "ωB97M-V_chemical_potential_less_that_with_no_outer_waters_kJ_per_mol": -12.1}, {"hydrogen_bonds_given_to_the_outer_waters": 1, "hydrogen_bonds_taken_from_them": 1, "ωB97M-V_charge_on_them_e": 0.16, "ωB97M-V_chemical_potential_less_that_with_no_outer_waters_kJ_per_mol": -9.1}, {"hydrogen_bonds_given_to_the_outer_waters": 1, "hydrogen_bonds_taken_from_them": 2, "ωB97M-V_charge_on_them_e": 0.17, "ωB97M-V_chemical_potential_less_that_with_no_outer_waters_kJ_per_mol": -8.6}]}, {"species": "[WF₆(OH)]⁻", "spin": "singlet", "coordination_number": 7, "shape": "capped octahedral", "opposite_each_other": ["F and OH"], "bonds_to_the_centre": [{"donor": "F", "B3LYP-D4_lengths_Å": [1.914, 1.914, 1.925, 1.926, 1.942, 1.943], "ωB97M-V_bond_orders": [0.68, 0.68, 0.67, 0.64, 0.62, 0.62]}, {"donor": "OH", "B3LYP-D4_lengths_Å": [1.885], "ωB97M-V_bond_orders": [1.0]}], "ωB97M-V_charges_e": {"W": 2.49, "F, on average": -0.53, "OH": -0.28}, "most_positive_proton": {"on": "O", "ωB97M-V_charge_e": 0.431, "B3LYP-D4_bond_length_Å": 0.974}, "ωB97M-V_levels_eV": {"highest filled": -12.178, "lowest empty": -0.835}, "ωB97M-V_dipole_D": 3.36, "ωB97M-V_SMD_solvation_energy_kJ_per_mol": -223.0, "CCSD_T1_diagnostic": 0.0199, "B3LYP-D4_zero_point_energy_kJ_per_mol": 71.5, "symmetry_number": 1, "searched": {"relaxations by the learned potential": 704, "constitutions ranked by DFT": 13, "forms that DFT began to relax": 14}, "B3LYP-D4_harmonic_wavenumbers_cm⁻¹": "61 78 224 260 280 286 304 311 341 399 406 486 489 522 532 565 574 602 699 798 3740", "B3LYP-D4_atoms_Å": "W 0.000 0.000 0.000; F -0.911 -1.675 -0.175; F -1.074 -0.107 1.615; F 1.683 0.359 -0.836; F 0.798 1.355 1.142; F 1.154 -1.137 1.041; F -0.309 -0.219 -1.887; O -1.194 1.410 -0.372; H -1.473 2.004 0.348"}], "run_times": ["a search by a learned potential (OrbMol-v2, with a cheap continuum), with single points by B3LYP-D4 in C-PCM water in PySCF, 4 runs (2 to 12 atoms): 18 to 112 s each on 8 vCPUs (AMD EPYC).", "relaxation of the likeliest forms by B3LYP-D4 in C-PCM water, in PySCF, 3 runs (9 to 10 atoms): 102 to 268 s each on 8 vCPUs (AMD EPYC).", "a search by a learned potential (OrbMol-v2, with a cheap continuum), with single points and forces by B3LYP-D4 in C-PCM water in PySCF, 2 runs (10 to 12 atoms): 115 to 138 s each on 8 vCPUs (AMD EPYC).", "a search by a learned potential (OrbMol-v2, with a cheap continuum and a closed-shell stand-in for the centre), with single points by B3LYP-D4 in C-PCM water in PySCF, 2 runs (10 to 12 atoms): 42 to 63 s each on 8 vCPUs (Intel Xeon).", "relaxation of the likeliest forms by B3LYP-D4 in C-PCM water, in PySCF, 3 runs (2 to 7 atoms): 16 to 69 s each on 4 vCPUs (AMD EPYC).", "a search by a learned potential (OrbMol-v2, with a cheap continuum and a closed-shell stand-in for the centre), with single points and forces by B3LYP-D4 in C-PCM water in PySCF, 2 runs (10 to 12 atoms): 131 s each on 8 vCPUs (AMD EPYC, Intel Xeon).", "vibrations by B3LYP-D4 in C-PCM water, in PySCF, 4 runs (2 to 9 atoms): 5 to 250 s each on 4 vCPUs (AMD EPYC).", "def2-TZVPD single points in PySCF, in four functionals in SMD water, and in ωB97M-V also in C-PCM and a vacuum, 6 runs (2 to 9 atoms): 9 to 213 s each on 4 vCPUs (AMD EPYC).", "a search for forms with more bound waters by a learned potential (OrbMol-v2, with a cheap continuum), with single points by B3LYP-D4 in C-PCM water in PySCF (10 atoms): 27 s on 8 vCPUs (AMD EPYC).", "a search of outer waters by a learned potential (OrbMol-v2, with a cheap continuum), 5 runs (38 to 45 atoms): 374 to 812 s each on 32 vCPUs (AMD EPYC, Intel Xeon).", "relaxation with outer waters by B3LYP-D4 in C-PCM water, in PySCF, 7 runs (38 to 45 atoms): 313 to 1,845 s each on 16 vCPUs (AMD EPYC, Intel Xeon).", "a search of outer waters by a learned potential (OrbMol-v2, with a cheap continuum), with a closed-shell stand-in for the centre, 2 runs (43 to 45 atoms): 710 to 1,595 s each on 32 vCPUs (AMD EPYC).", "vibrations with outer waters by B3LYP-D4 in C-PCM water, in PySCF, 4 runs (38 to 43 atoms): 856 to 1,865 s each on 32 vCPUs (AMD EPYC).", "def2-TZVPD single points in PySCF, in three functionals in SMD water (43 atoms): 763 s on 16 vCPUs (AMD EPYC).", "def2-TZVPD single points in PySCF, in three functionals in SMD water, 3 runs (38 atoms): 551 to 857 s each on 8 vCPUs (AMD EPYC, Intel Xeon)."]}